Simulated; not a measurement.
{"formula": "LiN", "space_group": "Immm", "property": "phonon-limited electrical resistivity", "method": {"name": "Harmonic phonons and their coupling to the electrons by linear response in r²SCAN, without spin–orbit coupling, and then the Boltzmann equation, whose result our own script scales to the converged plasma energy", "program": "dft", "known_error": "In our tests it gave 0.35 to 1.6 times the measured resistivities of 37 compounds, and typically 0.85 times."}, "notes": ["The mesh of phonons stands for a supercell 12 Å wide. The electrons' smearing of 0.4 eV, with which the phonons were calculated, can hide a weak charge-density wave. For the sums over the Fermi surface, the phonons and their coupling were interpolated onto a much denser mesh.", "The resistivity that is given without an axis is the inverse of the conductivity's mean over directions, the mean free path is a mean too, and the plasma energy a root mean square.", "In our tests on 20 superconductors, λ in r²SCAN was typically 1.5 times the value inferred from experiment."], "caution": "Some of these results are doubtful; see the notes after them.", "structure": {"cell": {"a": 3.06, "b": 4.404, "c": 10.623}, "sites": [["Li", "2a", 0, 0, 0], ["Li", "2c", 0.5, 0.5, 0], ["Li", "4i", 0, 0, 0.2479], ["N", "8l", 0, 0.3569, 0.1225]], "relaxed_in": "r²SCAN", "starting_structure": "a calculated one from the Open Quantum Materials Database"}, "values": {"resistivity_300K_microohm_cm": 22, "resistivity_by_axis_300K_microohm_cm": {"a": 10, "b": 60, "c": 51}, "resistivity_rise_300K_percent_per_K": 0.45, "resistivity_77K_microohm_cm": 1.4, "resistivity_of_8nm_wire_along_best_of_three_axes_300K_microohm_cm": 15, "current_weighted_mean_free_path_300K_nm": 8.7, "drude_lifetime_300K_fs": 15, "electronic_thermal_conductivity_by_wiedemann_franz_300K_W_per_m_K": 33, "plasma_energy_eV": 3.8, "plasma_energy_by_axis_eV": {"a": 5.9, "b": 2.1, "c": 2.2}, "root_mean_square_fermi_speed_1e6_m_per_s": 0.53, "states_of_both_spins_at_fermi_level_per_eV_per_atom": 0.18, "electron_phonon_coupling_lambda": 0.28, "transport_electron_phonon_coupling": 0.35, "phonon_energy_below_which_half_of_the_transport_coupling_lies_meV": 34, "phonon_energy_below_which_half_of_the_resistivity_at_77K_lies_meV": 25}, "ground_state": {"method": "r²SCAN", "program": "dft", "energy_above_hull_meV_per_atom": 0, "magnetic_order": "none"}, "notes_on_the_results": {"notes": ["In μΩ cm, the resistivity is 1207 times the transport coupling, λ_tr, over the square of the plasma energy in eV, times 0.80 for how fully 300 K excites the phonons, and times 0.96 for the rest: the current favours the states that scatter least, and the bands change within kT of the Fermi level. The rise with temperature and the value at 77 K are by Ziman's formula, which at 77 K lay 10 to 80% above the full Boltzmann equation in our tests.", "The wire is a square one along a, the best of three directions at right angles, whose walls scatter every electron diffusely. Wires in other directions may differ: in our two tests on cubic metals, they gave up to 7% more in NiAl, and about twice as much in ReO₃.", "The mean free path isn't scaled to the converged plasma energy, and its convergence with the mesh for the Fermi surface wasn't checked. With an eighth of the points on the mesh for the Fermi surface, the resistivity comes out 1% lower, and the wire's differs by 1%. The full mesh's density of states is within 3% of the converged one. The phonons' own mesh wasn't refined. At q = (0, 0.5, 0.5) and q = (0.5, 0, 0.5) in the reciprocal axes of the cell that is given, where a distortion would double the primitive cell, the phonons are merely interpolated, so an instability there could be missed."]}, "run_times": {"this_property": ["r²SCAN single point, 2 runs (8 atoms): 5 s (135 k-points) and 10 s (1,296 k-points) on 4 vCPUs (Intel Xeon).", "r²SCAN relaxation (8 atoms, 560 k-points, 6 steps): 5 s on 16 vCPUs (AMD EPYC).", "r²SCAN DFPT electron–phonon coupling with its ground state, Boltzmann resistivity and Eliashberg equations (8 atoms, 864 k-points, 32-point q-mesh, 16,384-point fine k- and q-mesh): 18 min on 60 vCPUs (AMD EPYC).", "Together these used 18 vCPU-hours."]}}